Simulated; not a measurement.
{"formula": "Y3BiO7", "space_group": "P-1", "property": "point defect", "of": {"defect": "Mg on Y's site", "site": ["Y", "2i", 0.462, 0.9944, 0.2516]}, "method": {"name": "DD-RSH-CAM supercell at one k-point, with the atoms held where r²SCAN left them after a search in PBEsol, and corrected for its size", "program": "VASP 6.6.1, with our DFT code for the band gap and the permittivities, and pydefect 0.10.1 for the correction", "known_error": "Four deep acceptors' levels were 0.4 to 1.2 eV deeper than measured."}, "notes": ["Charges from +1 to −1 were calculated, in a supercell of 66 atoms whose images lie 9.9 Å apart. There, at one mean-value k-point, away from Γ, VASP relaxed twelve defect structures with PBEsol, and then, with r²SCAN, the best at each charge that the defect held. A relaxation stops, often at its first step in the second functional, once it is predicted to gain under 4 meV more in the first or 8 meV in the second, and that gain is counted. One that runs out of steps may have up to 50 meV left. The size correction (after Kumagai and Oba) uses a static permittivity of 15 to 21 by axis. Of three sites it is on the one that is lowest at a charge of −1, by 0.55 and 0.65 eV in PBEsol. Its other charges were started only there, and on another site its levels may differ.", "This Mg has no valence electron left to give once the defect's charge is −1, so at +1 the further holes are on the host's atoms. Only the nearest neighbours are listed, so longer bonds may be left out.", "In our tests on nine oxides of Zn, Cd or main-group metals, DD-RSH-CAM's gap was always wider than the measured one, by 0.7 eV on average. So this gap may be too wide, and levels may lie nearer one edge or both than is given.", "The remaining notes are on the crystal's structure and ground state.", "The gap in r²SCAN is typically 20 to 30% too narrow, by our tests."], "caution": "Some of these results are doubtful; see the notes after them.", "values": {"host_band_gap_eV": 4.2, "stable_charges": [1, -1], "transition_levels": [{"charges": "+1/-1", "above_valence_band_eV": 1.8, "below_conduction_band_eV": 2.4}]}, "structure": {"cell": {"a": 6.497, "b": 6.488, "c": 7.643, "alpha": 73.1, "beta": 89.69, "gamma": 81.3}, "sites": [["Y", "2i", 0.2651, 0.4768, 0.3869], ["Y", "2i", 0.271, 0.4629, 0.8827], ["Y", "2i", 0.462, 0.9944, 0.2516], ["Bi", "1a", 0, 0, 0], ["Bi", "1b", 0, 0, 0.5], ["O", "2i", 0.0672, 0.6517, 0.6206], ["O", "2i", 0.0741, 0.6708, 0.0366], ["O", "2i", 0.1209, 0.9013, 0.2754], ["O", "2i", 0.2964, 0.0712, 0.5145], ["O", "2i", 0.2996, 0.0759, 0.9517], ["O", "2i", 0.4436, 0.3515, 0.1671], ["O", "2i", 0.4545, 0.3624, 0.6555]], "relaxed_in": "r²SCAN", "starting_structure": "a guess, made by putting other elements into another crystal's structure, and relaxing or resizing it with learned potentials"}, "ground_state": {"method": "r²SCAN", "program": "our DFT code", "energy_above_hull_meV_per_atom": 0, "magnetic_order": "none"}, "notes_on_the_results": {"notes": ["VASP then ran DD-RSH-CAM on four of the defect's structures and on the perfect cell, with the atoms held. Those are the states that were stable in r²SCAN or might become so, and the hybrid hasn't tested any other charge. The valence-band top is the perfect cell's highest level, moved by r²SCAN's step from its k-point to the true top, and the gap of 4.2 eV is DD-RSH-CAM's by our DFT code. These values leave out spin–orbit coupling, which widens the ground state's gap by 0.04 eV. DD-RSH-CAM's share of exact exchange falls from 100% at short range to 22% at long range, which is the inverse of the crystal's electronic permittivity, and is half way between at 0.3 Å.", "As the Fermi level rises through the gap, the defect's charge goes from +1 to −1. (+1/−1) lies 1.80 eV above the valence-band top and 2.40 eV below the conduction-band bottom. It takes more than one electron at once (negative U), and there the charge 0 lies 0.15 eV higher.", "Counting from the valence-band top, the study from r²SCAN's energies, in HSE06's gap of 3.0 eV, has (+1/0) unsettled at 0.70 eV; (0/−1) at 1.02 eV. That puts (0/−1) 2.03 eV below HSE06's conduction-band bottom. That study's energy at a charge of 0 isn't plain r²SCAN's, whose self-interaction tends to spread a carrier. The trapped hole's energy is taken from its orbital, as calculated in the same structure without that carrier.", "At a charge of −1, it has 7 O at 2.05 to 2.59 Å, where Y had 7 O at 2.20 to 2.42 Å. At a charge of +1, it has 6 O at 1.93 to 2.51 Å, where Y had 7 O at 2.20 to 2.42 Å (of which 1 O is now 2.65 Å away), and lies 0.3 Å off the site, and one O atom has moved 1.4 Å off its site, and two O have formed a bond of 1.49 Å.", "At a charge of +1, DD-RSH-CAM leaves a force of 1.4 eV/Å, net of any in the perfect cell, on an atom, so that state might gain up to some tenths of an eV by relaxing. With self-interaction taken out, the study in r²SCAN traps a hole 1.02 eV from the valence-band top, at a charge of 0. Methods can differ by half an eV or more on such a carrier, even on one structure.", "The remaining notes are on the crystal's structure and ground state.", "Learned potentials relaxed some other structures of this formula and put them higher, and DFT didn't calculate them, so one may still be lower."]}, "run_times": {"this_property": ["Our DFT code, r²SCAN DFPT permittivity and Born charges with their ground state (22 atoms, 60 k-points, further k-points of its own for the field's response): 56 s on 16 vCPUs (AMD EPYC).", "Our DFT code, RPA@r²SCAN dielectric matrix at one q-point with its ground state (22 atoms, 2 k-points, 1,270 empty bands, 150 eV screening cutoff): 38 s on 16 vCPUs (AMD EPYC).", "Our DFT code, DD-RSH-CAM single point (22 atoms, 36 k-points): 3.6 min on 16 vCPUs (AMD EPYC).", "Our DFT code, DD-RSH-CAM's screened stand-in single point with band energies (22 atoms, 36 k-points, bands at 1 k-point): 4.1 min on 16 vCPUs (AMD EPYC).", "Our DFT code, r²SCAN single point (22 atoms, 36 k-points): 11 s on 4 vCPUs (AMD EPYC).", "Our DFT code, HSE06 single point with band energies (22 atoms, 36 k-points, bands at 1 k-point): 3.3 min on 16 vCPUs (AMD EPYC).", "Our DFT code, r²SCAN single point with band energies (22 atoms, 75 k-points, bands at 4 k-points): 8 s on 16 vCPUs (AMD EPYC).", "Our DFT code, r²SCAN DFPT Γ-point phonons, permittivity and Born charges with their ground state (22 atoms, 60 k-points, further k-points of its own for the field's response): 93 s on 16 vCPUs (AMD EPYC).", "pydefect, finite-size charge corrections, 23 runs: 2 to 6 s each on 4 vCPUs, summing to 67 s.", "Its runs, timed or not, include those on the perfect crystal, and the semilocal search for the defect's structures."]}}